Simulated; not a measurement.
{"formula": "BeSnP2", "space_group": "I-42d", "property": "refractive index and optical absorption", "method": {"name": "r²SCAN by independent particles, moved to HSE06's gap, without excitons, local fields, phonons or spin–orbit coupling", "program": "dft", "known_error": "In our tests on 54 crystals with direct gaps over 1.2 eV, it missed the refractive index measured below the gap by 3% on average, while Abbe numbers were about a quarter too high, and absorption near the edge was often only half the measured."}, "notes": ["The onsets share the error of HSE06's gap. In our tests on 150 semiconductors to which it gave 1 to 4 eV, HSE06 missed the measured gap by 0.3 eV on average, and was up to about 1 eV too narrow in ionic ones.", "Coordinates of k are in the reciprocal axes of the conventional cell.", "The remaining notes are on the crystal's structure and ground state.", "The gap in r²SCAN is typically 20 to 30% too narrow, by our tests."], "caution": "Some of these results are doubtful; see the notes after them.", "values": {"refractive_index_at_long_wavelengths": 3.08, "electronic_permittivity": 9.5, "refractive_index_at_589_nm": 3.44, "refractive_index_at_589_nm_by_polarisation": {"across c": 3.5, "along c": 3.32}, "birefringence_at_long_wavelengths": 0.122, "birefringence_at_589_nm": 0.175, "abbe_number": null, "onset_of_direct_absorption_at_1_per_μm_eV": 2.58, "onset_above_band_gap_eV": 0.94, "onset_of_direct_absorption_at_10_per_μm_eV": 2.89, "direct_absorption_at_589_nm_per_μm": 0.014, "efficiency_of_an_ideal_solar_cell_0.5_μm_thick_by_direct_absorption_percent": 6.7}, "structure": {"cell": {"a": 5.407, "c": 10.874}, "sites": [["Be", "4a", 0, 0, 0], ["Sn", "4b", 0, 0, 0.5], ["P", "8d", 0.1987, 0.25, 0.125]], "relaxed_in": "r²SCAN", "starting_structure": "a calculated one from the Materials Project"}, "ground_state": {"method": "r²SCAN", "program": "dft", "energy_above_hull_meV_per_atom": 5, "magnetic_order": "none"}, "notes_on_the_results": {"notes": ["Every transition is moved up by 0.38 eV, which makes the least direct gap 1.76 eV, as in HSE06. The band gap in HSE06 is 1.64 eV, and without phonons nothing is absorbed between the two.", "The transition across r²SCAN's least direct gap, at a point near k = (0, 0, 0.08), is forbidden or nearly so: its Kane energy 2|p|²/m is under 0.01 eV. The first transition at that point whose mean Kane energy is 1 eV or more lies 0.83 eV higher.", "Direct absorption that is under 1 per μm, but can still matter in a thick piece, begins at the least direct gap of 1.76 eV.", "Some polarisation reaches 1 per μm at 2.57 eV, and at 2.66 eV all of them do, a spread of 0.09 eV. By axis, it is first reached at 2.57 eV across c and 2.66 eV along c.", "Up to 9 eV, the mean ε₂, smoothed, has a peak of 24 at 4.9 eV.", "Light of 589 nm lies above the direct gap, so the index there is the real part of a complex one, which we haven't tested and which can change fast with the wavelength. The mean index rises by 0.4222 from 656 to 486 nm, for an Abbe number of 5.8, which doesn't count, since the crystal absorbs at or near those wavelengths.", "Sunlight (AM1.5G) offers 24.4 mA/cm² above the band gap of 1.64 eV, of which a film 500 nm thick on a mirror, with no reflection at its front, absorbs 5.6. With only the radiative loss of a perfect absorber with that gap, a film's efficiency would be 6.7%."]}, "run_times": {"this_property": ["HSE06 single point with band energies (8 atoms, 5×5×5 k-mesh, bands at 3 k-points): 28 s on 16 vCPUs (AMD EPYC).", "r²SCAN single point with independent-particle optics, 2 runs (8 atoms, 5×5×5 k-mesh): 6 s (1 k-point for the optics, 12 empty bands) and 71 s (32 empty bands) on 4 vCPUs (AMD EPYC).", "Together these used 13 vCPU-minutes."]}}